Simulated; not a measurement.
{"formula": "Rb2GaAlS4", "space_group": "Fddd", "property": "orbital make-up of the electronic states", "method": {"name": "r²SCAN+rVV10, with Löwdin's projections of the states", "program": "our DFT code", "known_error": "In our tests on 61 crystals, our DFT code and VASP agreed within 0.05 eV on a centre and 1 point on a share nine times in ten, but another choice of orbitals often changes a share by 10 to 60% of itself, and typically moves a centre by 0.1 eV, or by 0.3 for an early metal's d and 0.7 for a metal's p."}, "notes": ["Our DFT code projects the states on free atoms' orbitals, made orthogonal by Löwdin's method, and our own script averages over energy, so counts and shares are approximate.", "A shell's centre is the mean energy of the middle 80% of its filled states, over all its element's atoms, and its marks are the means around their 10% and 90% points. Its count includes its share of the bonds, so a formally empty shell has one too.", "Energies are from the valence-band top, and states are counted down to −17 eV. A shell may have gaps between its marks, so its centre is a mean and needn't be a level. Weight in a distant band can pull a mark far out, and the centre too.", "The shares of the highest filled and the lowest empty state are means over any states that are degenerate with them. Those within 0.3 eV can differ, since a flatter band nearby can outweigh that state.", "These states are calculated without spin–orbit coupling, which would split Rb 4p.", "The remaining notes are on the crystal's structure and ground state.", "The gap in r²SCAN+rVV10 is typically 20 to 30% too narrow, by our tests."], "caution": "Some of these results are doubtful; see the notes after them.", "structure": {"origin_choice": 2, "cell": {"a": 5.761, "b": 13.247, "c": 23.266}, "sites": [["Rb", "16g", 0.125, 0.125, 0.4461], ["Ga", "8a", 0.125, 0.125, 0.125], ["Al", "8b", 0.125, 0.125, 0.625], ["S", "32h", 0.1206, 0.2804, 0.9275]], "relaxed_in": "r²SCAN+rVV10", "starting_structure": "a calculated one from the Alexandria database"}, "values": {"filled_shells": {"Rb 4p": {"electrons_per_atom": 6.0, "centre_eV": -10.18, "lower_mark_eV": -10.3, "upper_mark_eV": -10.1}, "Ga 4s": {"electrons_per_atom": 0.9, "centre_eV": -7.11, "lower_mark_eV": -13.0, "upper_mark_eV": -4.9}, "Ga 4p": {"electrons_per_atom": 1.7, "centre_eV": null, "lower_mark_eV": null, "upper_mark_eV": -1.8}, "Al 3p": {"electrons_per_atom": 1.7, "centre_eV": null, "lower_mark_eV": null, "upper_mark_eV": -1.6}, "S 3p": {"electrons_per_atom": 4.9, "centre_eV": -1.68, "lower_mark_eV": -4.2, "upper_mark_eV": -0.4}}, "shares_within_0.3_eV_of_the_valence_band_top_percent": {"S 3p": 97, "the rest": 2}, "shares_within_0.3_eV_of_the_conduction_band_bottom_percent": {"Ga 4s": 31, "S 3p": 19, "Al 3p": 4, "Ga 4p": 2, "the rest": 44}, "shares_of_the_highest_filled_state_percent": {"S 3p": 99, "the rest": 1}, "shares_of_the_lowest_empty_state_percent": {"Ga 4s": 13, "S 3p": 12, "the rest": 75}}, "ground_state": {"method": "r²SCAN+rVV10", "program": "our DFT code", "energy_above_hull_meV_per_atom": 47, "magnetic_order": "none"}, "notes_on_the_results": {"notes": ["Part of Ga 4p lies far down, among the s bands, which pull its lower mark down to −12.0 eV, and can pull its centre too, which comes out at −5.82 eV, so neither is given as a value.", "Part of Al 3p lies far down, among the s bands, which pull its lower mark down to −12.2 eV, and can pull its centre too, which comes out at −6.23 eV, so neither is given as a value.", "The highest energy at which Rb 4p holds most of the states is −10.02 eV, and the next band begins 4.65 eV above that.", "The rest of the states lies in shells that aren't named, such as most elements' outer s, or in no orbital, as between the atoms. At the conduction-band bottom it is so large that the named shells are a poor description. Most metals' empty p shells aren't projected on, so their neighbours' counts and shares take in part of that weight."]}, "run_times": {"this_property": ["Our DFT code, r²SCAN+rVV10 single point with density of states (16 atoms, 5×5×5 k-mesh, 11×11×11 k-mesh for the density of states): 84 s on 16 vCPUs (Intel Xeon)."]}}